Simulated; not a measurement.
{"property": "adsorption energy", "adsorbate": "CoCp(CO)2", "adsorbate_name": "dicarbonyl(cyclopentadienyl)cobalt", "adsorbate_formula": "C7H5CoO2", "surface": "a free sheet of graphene", "series": ["Adsorption of CoCp(CO)2 on layered materials, changing the material"], "definition": "The energy of the slab with one adsorbate, less those of the relaxed clean slab and the free adsorbate, so that a negative one means binding. It has no zero-point, thermal or spin–orbit term.", "method": "Plane-wave PAW DFT, with a dipole correction and Gaussian smearing of 0.2 eV, extrapolated to none. r²SCAN+rVV10 relaxed the slabs at a cutoff of 570 eV with a shifted 3×3 mesh. rev-vdW-DF2 and RPBE-D3 are self-consistent single points on those structures, at 510 eV. D3 is the dftd3 library's, with zero damping for RPBE. The free adsorbate is in a box, at Γ with 0.01 eV of smearing, relaxed from a conformer that the learned potential OrbMol chose. The DFT code's cutoffs are the middle of a smooth edge, and its single points have its search for lower electronic states. The slab's runs have no spin, and that with the adsorbate was tested for a magnetic state.", "slab": "The sheet has the bulk crystal's lattice, and one atom is held so that it can't drift. Its cell has 50 C, and one adsorbate on one side, which is 0.77 per nm².", "search": "The learned potential PET-MAD with D3 and another learned potential proposed poses from 240 starts and 48 further moves. DFT took a few steps in 14 trials, and went on to relax 4. The search was for the whole molecule, and didn't look for its reactions, whose products may lie much lower. A further search with PET-MAD, from 80 more starts, let the molecule's ligands slip on its metal, and DFT's trials include its best whole poses. Starts were put in contact, so a barrier may lie between the gas and a structure here.", "known_errors": "Against 9 measured energies of hydrocarbons, N₂ and CO on graphite or graphene, r²SCAN+rVV10 passed our check. It missed them by 0.01 eV on average (3% of their mean), and changes between like cases by 0.02 eV (7%). The other methods' errors in the energies were 6% in rev-vdW-DF2 and 6% in RPBE-D3. None of those adsorbates had Co, so this case counts as unchecked. In 76 adsorptions of molecules on silicon and, less often, its oxide and nitride, mostly weak ones, the mean differences from our values corrected to CCSD(T) were 8% (0.05 eV) for r²SCAN+rVV10, 10% for rev-vdW-DF2, 12% for ωB97M-V, 15% for RPBE-D3 and 17% for HSE06-D3. In 70 random cases, two searches that were at least as thorough as this one differed by over 0.05 eV in five (by up to 1.2 eV, or about 50%), and in a sixth only one of them found a minimum with the molecule whole. So a lower structure is missed in a few per cent or more. In 25 cases, 1.3 to 2 times the area moved the energy by 0.02 eV on average (1%), and 0.19 at most. In 27 cases on nine crystalline faces, a slab half as thick again moved it by 0.01 eV on average (1%) and 0.08 at most, but on rutile TiO₂(110) the thickness moved it by up to 0.3 eV (12%).", "adsorption_energy_eV": {"r²SCAN+rVV10": -0.53, "rev-vdW-DF2": -0.49, "RPBE-D3": -0.49}, "agreement": "The 3 functionals agree on the sign. They span 0.04 eV, or 8% of r²SCAN+rVV10's value.", "log10_of_the_desorption_rate_per_s": {"about": "Only an estimate, which takes the binding energy for the barrier. Its prefactor of 1e16 per second is assumed, and could be off by two or three powers of ten. Each 0.1 eV of error in the energy is about another, and r²SCAN+rVV10 mostly binds too strongly, so the true rate is probably higher, and may lie outside the range. A reaction may come first.", "150 °C": {"r²SCAN+rVV10": 10, "range_over_the_functionals": [10, 10]}, "300 °C": {"r²SCAN+rVV10": 11, "range_over_the_functionals": [11, 12]}}, "in_r²SCAN+rVV10": {"geometry": {"about": "A bond here is a distance within 0.4 Å of the sum of two covalent radii, or 0.3 Å with H.", "binding": "No atom of it is within bonding distance of the surface, and it has no ordinary hydrogen bond.", "pair_that_comes_nearest_to_a_bond_ang": {"adsorbate H to surface C": 2.81}, "height_of_its_lowest_O_over_the_outermost_C_ang": 3.1, "its_most_changed_bonds_free_and_adsorbed_ang": {"Co–C": [[2.063, 2.093], [2.087, 2.059], [2.091, 2.097], [2.092, 2.089]], "C–C": [[1.423, 1.439], [1.437, 1.421], [1.405, 1.418], [1.415, 1.404]]}, "largest_move_in_the_slab_but_for_H_ang": {"C": 0.03}, "shortest_distance_to_its_periodic_images_ang": 6.93}, "parts_of_the_energy_eV": {"straining_the_slab": 0.0, "straining_the_adsorbate": 0.0, "joining_the_two_in_those_shapes": -0.53}, "rVV10's_term_within_the_whole_eV": -0.35, "bader_charges_e": {"net_on_the_adsorbate's_atoms": -0.01}, "dipole_of_the_free_adsorbate_debye": 3.1, "work_function_clean_and_covered_eV": [4.27, 4.0], "structure": {"about": "In Å, from the slab's nearest atom, with z along the outward normal.", "cell_ang": [[12.274, 0.0, 0.0], [-6.137, 10.629, 0.0], [0.0, 0.0, 21.0]], "adsorbate": ["Co -0.88 3.34 3.78", "C -2.01 1.61 3.40", "C -0.65 1.28 3.47", "C -0.16 1.68 4.76", "C -1.24 2.22 5.51", "C -2.37 2.22 4.65", "H -2.67 1.46 2.56", "H -0.05 0.84 2.68", "H 0.86 1.58 5.10", "H -1.20 2.61 6.51", "H -3.35 2.60 4.90", "C 0.60 4.09 3.39", "O 1.61 4.60 3.14", "C -1.80 4.73 3.37", "O -2.41 5.67 3.11"], "nearest_atoms_of_the_slab": ["C 0.00 0.00 0.00", "C -3.68 2.13 0.00", "C -3.68 0.71 0.00", "C -2.45 2.84 -0.01", "C -1.23 0.71 -0.01", "C -2.45 0.00 0.00", "C 1.23 0.71 0.00", "C -1.23 2.13 -0.02", "C 1.23 4.96 -0.01", "C 1.23 2.13 -0.01", "C 2.45 4.25 -0.01", "C 0.00 2.83 -0.02", "C -1.23 6.38 0.00", "C -2.45 7.09 0.01", "C -1.23 4.96 -0.01", "C -2.45 4.25 -0.01", "C -3.68 6.38 0.01", "C -3.68 4.96 0.00", "C 0.00 4.25 -0.02", "C 0.00 -1.42 0.01", "C 1.23 6.38 0.00", "C -4.91 2.83 0.01", "C -4.91 0.00 0.01", "C 2.46 2.84 0.00", "C 2.46 0.00 0.00", "C 3.68 4.96 0.01", "C -2.45 -1.42 0.01"]}}, "orbital_levels_from_the_vacuum_eV": {"about": "An empty level within 1.2 eV of the vacuum is left out.", "r²SCAN+rVV10": {"free_adsorbate": {"highest_filled": -5.24, "lowest_empty": -2.22}}}, "runs_below": "They are those on the slab with its adsorbate, and any that ran out of memory. The references' had like inputs, and are left out with their warnings. The first steps were stopped after six on purpose, which the DFT code can call a failure.", "run_times": ["relaxations with a learned potential, and not DFT (65 atoms): 34 s on one shared H100.", "search for poses with the learned potential PET-MAD-S 1.6.0 and D3, 2 runs (65 atoms): 1,116 to 1,126 s each on 16 vCPUs (AMD EPYC, Intel Xeon).", "r²SCAN+rVV10 first steps from several poses in the DFT code, 4 runs (65 atoms): 235 to 1,182 s each on 8 vCPUs (AMD EPYC, Intel Xeon).", "r²SCAN+rVV10 relaxation, 5 runs (65 atoms): 56 to 1,474 s each on 8 vCPUs (AMD EPYC, Intel Xeon).", "r²SCAN+rVV10 single point (65 atoms): 807 s on 8 vCPUs (Intel Xeon).", "rev-vdW-DF2 and RPBE single points (65 atoms): 80 s on 8 vCPUs (Intel Xeon)."]}